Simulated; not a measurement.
{"material": "A free film of tetragonal (P4₂/nmc) ZrO2 with (101) faces, 6 layers of cations thick, at its crystal's own lattice, with 2 × (H2O taken up) on each face of the cell", "series": ["A free film of tetragonal (P4₂/nmc) ZrO2 with (101) faces, 6 layers of cations thick, at its crystal's own lattice, with both faces ended alike. What changes is the ending.", "A free film of tetragonal (P4₂/nmc) ZrO2 with (101) faces, at its crystal's own lattice, with 2 × (H2O taken up) on each face of the cell. What changes is the thickness.", "A free film of a compound in the phase tetragonal (P4₂/nmc) with (101) faces, 6 layers of cations thick, at its crystal's own lattice, with 2 × (H2O taken up) on each face of the cell. What changes is the compound.", "A free film of ZrO2 with faces that come from the fluorite cube's {111}, 6 layers of cations thick, at its crystal's own lattice, with 2 × (H2O taken up) on each face of the cell. What changes is the phase and its face."], "method": "Plane-wave PAW DFT in VASP 6.6.1, with static nuclei and a 600 eV cutoff, on a neutral periodic film of Zr24O52H8 with 14 Å of vacuum and a dipole correction. It was cut from the crystal's r²SCAN+rVV10 structure (indexed on a cell of 3.595, 3.595 and 5.204 Å at 90.0°, 90.0° and 90.0°), with a face of 7.189 × 7.275 Å at 60.4°. Energies are on a 1×2 k-mesh that is shifted off Γ. Levels are on a 2×2 one with Γ, which can miss a band's edge, and so are HSE06's energies, as differences from r²SCAN+rVV10's. One-shot HSE06 is HSE06's energy and levels on r²SCAN+rVV10's orbitals, without self-consistency. There is no vibrational energy, substrate or electrode. The learned potential PET-MAD, with an electrostatic term of ours, relaxed 602 arrangements of a face on 1 cut of the crystal, with the inside held, and then 48 whole films. It also relaxed 19 starts made from the forms that like films take at another thickness or strain, in a smaller cell or in a like compound. With steps from PET-MAD, r²SCAN+rVV10 relaxed 3 structures, and this is the lowest that keeps the phase. The others ended +0.04 and +0.08 eV from it. No larger cell was searched, and no other phase unless this film or a like one fell into it. Every atom was free, with no symmetry. The other functionals' values are single points on that structure and on its crystal's. By our own marks, a film keeps its phase if at most a twentieth of its middle layers' bonds break, as few are new, and as vectors they lie within 0.3 Å of the crystal's on average, and keep 40% of the differences between their lengths. A bond that moves by over 1.2 Å counts as broken.", "known_errors": ["r²SCAN+rVV10's adsorption energies of water, with no vibrations, against 10 heats measured on oxides' powders: 39% off on average (our mark is 25%), and 10 are too large in size; the changes between them are 59% off (mark 50%), and 26 of 33 go the right way. This missed our marks.", "r²SCAN+rVV10's adsorption energies of water and ammonia, with no vibrations, against 6 from thermal desorption off single faces of TiO2 and MgO: 24% off on average (our mark is 25%), and 5 are too large in size; the changes between them are 40% off (mark 50%), and 6 of 6 go the right way. This met our marks.", "r²SCAN+rVV10's surface energies with water, against 7 measured on powders: 62% off on average (our mark is 25%), and 0 are too large in size; the changes between them are 92% off (mark 50%), and 13 of 17 go the right way. This missed our marks.", "The crystals' ionisation energies in HSE06, one-shot or self-consistent, against 9 from photoemission on oxides and GaN: 7% off on average (our mark is 10%), and 3 are too large in size; the changes between them are 71% off (mark 50%), and 24 of 27 go the right way. This missed our marks.", "A search with twice the effort, from another seed, found a lower form, by over 0.02 J/m², in 3 of 34 films with an ending or moved ions that keep their phase. The largest gain was 0.09 J/m², or 8% of their mean surface energy.", "The records give the forms so found, but a film with no such start may have missed as much.", "With hydrogen on the faces, the levels depend on which of several nearly tied arrangements is lowest. In 33 of our first 94 watered films with several forms, those within 0.1 eV of each other differed by over 0.5 eV in the vacuum's step, and by up to 1.9 eV, or 30% of an ionisation energy.", "In PBEsol, Quantum ESPRESSO's energies for each area differ from VASP's by 1.1% on average, in 82 of our bare films.", "On average over the 319 of our bare ZrO2 films that had both, one-shot HSE06 differs from self-consistent HSE06 by 0.2% in the energy for each area, +0.05 eV (+0.6%) in the ionisation energy and +0.12 eV (+2.4%) in the gap."], "thickness_at_the_crystal's_density_nm": 1.77, "r²SCAN+rVV10_phase": "Of the 96 bonds that its middle has as cut, it has broken 0, and it has made 0 new. As vectors they lie 0.05 Å from the crystal's, and have 108% of the differences between their lengths. The coordination there is 6.5. So it keeps its phase.", "energies": {"about": "The film's energy over that of its crystal and the gases, for the area of its two faces, so it's their mean. The cell takes up 4 H2O, as free molecules at 0 K.", "surface_energy_J_per_m2": {"r²SCAN+rVV10": 0.431, "r²SCAN": 0.277, "PBEsol": 0.299, "LDA": 0.321, "one-shot HSE06": 0.301, "spread_as_percent_of_the_main_value": 36}, "the_compound's_usual_phase": "monoclinic (P2₁/c)", "the_film's_energy_over_that_phase's_crystal_and_the_gases_meV_per_cation": {"r²SCAN+rVV10": 162.9, "r²SCAN": 145.3, "PBEsol": 149.4, "LDA": 130.7, "one-shot HSE06": 167.7}, "its_own_crystal's_part_of_that_meV_per_cation": {"r²SCAN+rVV10": 60.9, "r²SCAN": 79.8, "PBEsol": 78.7, "LDA": 54.7, "one-shot HSE06": 96.6}, "coverage": "4.40 × (H2O taken up) per nm²", "energy_of_the_change_from_the_bare_film_eV": {"for": "each (H2O taken up)", "r²SCAN+rVV10": -1.464, "r²SCAN": -1.367, "PBEsol": -1.267, "LDA": -1.548, "one-shot HSE06": -1.222, "methods_agree_on_the_sign": "yes"}}, "r²SCAN+rVV10_stress": {"about": "The film's stress beyond its crystal's, as the mean of its two faces. It's positive where a face would shrink, and x is along the cell's first axis.", "surface_stress_N_per_m": {"xx": 2.92, "yy": 3.48, "xy": -0.01}}, "levels_eV": {"the_top's_vacuum_over_the_bottom's": {"r²SCAN+rVV10": 0.0, "r²SCAN": 0.0, "PBEsol": 0.0, "LDA": 0.0}, "about_the_edges": "Against the vacuum beside each face. The film's own edges are its last filled and first empty levels, wherever in the film they lie. The crystal's edges are those of the bulk, placed by the mean potential at the middle layers' cations, so they leave out surface states and confinement.", "the_film's_own_edges": {"r²SCAN+rVV10": {"top": {"ionisation_energy": 6.88, "electron_affinity": 2.27}, "bottom": {"ionisation_energy": 6.88, "electron_affinity": 2.27}, "gap": 4.61}, "one-shot HSE06": {"top": {"ionisation_energy": 7.69, "electron_affinity": 1.78}, "bottom": {"ionisation_energy": 7.69, "electron_affinity": 1.78}, "gap": 5.9}}, "the_crystal's_edges": {"r²SCAN+rVV10": {"top": {"ionisation_energy": 6.98, "electron_affinity": 2.39}, "bottom": {"ionisation_energy": 6.98, "electron_affinity": 2.39}, "gap": 4.59}, "one-shot HSE06": {"top": {"ionisation_energy": 7.69, "electron_affinity": 1.9}, "bottom": {"ionisation_energy": 7.69, "electron_affinity": 1.9}, "gap": 5.79}}, "change_in_the_crystal's_ionisation_energy_from_the_bare_film_as_the_faces'_mean": {"r²SCAN+rVV10": -0.59, "one-shot HSE06": -0.6, "methods_agree_on_the_sign": "yes"}}, "r²SCAN+rVV10_structure": {"about": "Coordinations are Hoppe's effective ones, with their weighted bond lengths. An anion's charge is Bader's, with its hydrogens'. A face's anions are those down to 1.2 Å under its outer layer of cations.", "space_group_within_0.05_A": "P2_1/m", "its_cut_leaves_two_like_faces": true, "the_crystal": {"coordination": 6.7, "bond_A": 2.156, "bader_charge_e": 2.69, "anions": ["8 O on 4 cations at 2.23 Å, -1.34 e"]}, "layers_of_cations_from_the_top": {"coordination": [5.8, 6.3, 6.5, 6.5, 6.3, 5.8], "bond_A": [2.131, 2.145, 2.151, 2.151, 2.145, 2.131]}, "spacings_between_them_A": [3.036, 2.979, 2.975, 2.981, 3.038], "their_changes_from_the_crystal's_percent": [2.6, 0.7, 0.6, 0.8, 2.7], "each_face's_anions_and_any_foreign_ones_inside": {"top": ["2 O on 3 cations at 2.15 Å", "4 O on 4 cations at 2.26 Å", "2 OH on 1 cation at 2.01 Å", "2 OH on 3 cations at 2.35 Å"], "bottom": ["2 O on 3 cations at 2.15 Å", "4 O on 4 cations at 2.26 Å", "2 OH on 1 cation at 2.01 Å", "2 OH on 3 cations at 2.35 Å"]}, "cell_A": [[7.189, 0.0, 0.0], [3.595, 6.325, 0.0], [0.0, 0.0, 34.1]], "fractional_positions": {"H": "0.5200 0.9601 0.7943; 0.0199 0.9602 0.7943; 0.0939 0.3125 0.7760; 0.5941 0.3125 0.7760; 0.9918 0.0172 0.2240; 0.4918 0.0172 0.2240; 0.0647 0.3701 0.2058; 0.5648 0.3700 0.2057", "O": "0.4504 0.0993 0.7831; 0.9503 0.0994 0.7830; 0.0778 0.3449 0.7482; 0.5777 0.3449 0.7482; 0.6232 0.7533 0.7360; 0.1232 0.7533 0.7360; 0.7546 0.9904 0.7036; 0.2547 0.9904 0.7036; 0.7965 0.4076 0.6928; 0.2966 0.4076 0.6928; 0.9270 0.6465 0.6572; 0.4270 0.6465 0.6572; 0.9641 0.0715 0.6472; 0.4641 0.0716 0.6471; 0.0983 0.3033 0.6141; 0.5983 0.3033 0.6141; 0.1367 0.7274 0.6046; 0.6367 0.7274 0.6046; 0.2688 0.9628 0.5699; 0.7689 0.9628 0.5699; 0.3053 0.3893 0.5607; 0.8053 0.3893 0.5607; 0.4394 0.6210 0.5267; 0.9394 0.6210 0.5267; 0.9760 0.0486 0.5174; 0.4760 0.0486 0.5174; 0.6093 0.2820 0.4827; 0.1093 0.2820 0.4827; 0.6452 0.7094 0.4735; 0.1452 0.7094 0.4735; 0.2793 0.9412 0.4394; 0.7793 0.9412 0.4394; 0.3165 0.3676 0.4302; 0.8165 0.3676 0.4302; 0.4488 0.6031 0.3955; 0.9488 0.6031 0.3955; 0.4864 0.0269 0.3860; 0.9865 0.0269 0.3860; 0.6205 0.2587 0.3530; 0.1205 0.2587 0.3530; 0.6585 0.6836 0.3428; 0.1586 0.6836 0.3428; 0.7889 0.9226 0.3072; 0.2890 0.9225 0.3072; 0.8301 0.3395 0.2964; 0.3302 0.3395 0.2964; 0.9616 0.5767 0.2640; 0.4616 0.5767 0.2640; 0.0075 0.9850 0.2517; 0.5075 0.9850 0.2517; 0.1344 0.2307 0.2169; 0.6345 0.2307 0.2169", "Zr": "0.4422 0.1154 0.7243; 0.9422 0.1153 0.7243; 0.4327 0.6342 0.7159; 0.9327 0.6342 0.7159; 0.2841 0.4316 0.6323; 0.7841 0.4316 0.6323; 0.7779 0.9438 0.6298; 0.2779 0.9438 0.6298; 0.1235 0.7528 0.5444; 0.6235 0.7528 0.5444; 0.6206 0.2587 0.5429; 0.1206 0.2587 0.5429; 0.9640 0.0718 0.4572; 0.4640 0.0718 0.4572; 0.4611 0.5778 0.4557; 0.9611 0.5778 0.4557; 0.3067 0.3863 0.3703; 0.8067 0.3863 0.3703; 0.3005 0.8987 0.3677; 0.8005 0.8987 0.3677; 0.6520 0.6957 0.2842; 0.1520 0.6957 0.2842; 0.1426 0.2147 0.2757; 0.6426 0.2147 0.2757"}}, "run_times": ["a crystal's r²SCAN+rVV10 relaxation in VASP, with steps from PET-MAD, 2 runs (12 atoms): 274 to 305 s each on 16 vCPUs (AMD EPYC).", "a search of the faces with the learned potential PET-MAD, 5 runs (72 to 84 atoms): 197 to 743 s each on 16 vCPUs (AMD EPYC, Intel Xeon).", "a film's r²SCAN+rVV10 relaxation in VASP, with steps from PET-MAD, 4 runs (72 to 84 atoms): 1,285 to 2,343 s each on 16 vCPUs (AMD EPYC).", "relaxations with the learned potential PET-MAD, 4 runs (72 to 84 atoms): 55 to 153 s each on 8 vCPUs (AMD EPYC, Intel Xeon).", "a film's single points in VASP, in r²SCAN+rVV10, r²SCAN, PBEsol and the LDA, with Bader's charges by critic2, 2 runs (72 to 84 atoms): 1,845 to 2,317 s each on 16 vCPUs (AMD EPYC).", "a film's one-shot HSE06 single point in VASP, after one in r²SCAN+rVV10, 2 runs (72 to 84 atoms): 1,094 to 1,240 s each on 32 vCPUs (AMD EPYC).", "a crystal's single points in VASP, in r²SCAN+rVV10, r²SCAN, PBEsol and the LDA, with Bader's charges by critic2 (12 atoms): 263 s on 8 vCPUs (AMD EPYC).", "a crystal's one-shot HSE06 single point in VASP, after one in r²SCAN+rVV10, 3 runs (12 atoms): 183 to 312 s each on 8 vCPUs (AMD EPYC).", "a crystal's single points in VASP, in r²SCAN+rVV10, r²SCAN, PBEsol and the LDA, with Bader's charges by critic2, 2 runs (12 atoms): 155 to 179 s each on 16 vCPUs (AMD EPYC).", "a molecule's r²SCAN+rVV10 relaxation in VASP, and its single points in the other functionals (3 atoms): 457 s on 16 vCPUs (AMD EPYC)."]}